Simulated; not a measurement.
{"formula": "Fe5Pd5Pt2", "space_group": "C2/m", "property": "orbital make-up of the electronic states", "method": {"name": "r²SCAN, with Löwdin's projections of the states", "program": "our DFT code", "known_error": "In our tests on 61 crystals, our DFT code and VASP agreed within 0.05 eV on a centre and 1 point on a share nine times in ten, but another choice of orbitals often changes a share by 10 to 60% of itself, and typically moves a centre by 0.1 eV, or by 0.3 for an early metal's d and 0.7 for a metal's p."}, "notes": ["Our DFT code projects the states on free atoms' orbitals, made orthogonal by Löwdin's method, and our own script averages over energy, so counts and shares are approximate.", "A shell's centre is the mean energy of the middle 80% of its filled states, over all its element's atoms, and its marks are the means around their 10% and 90% points. Its count includes its share of the bonds, so a formally empty shell has one too.", "Energies are from the Fermi level, and states are counted down to −12 eV. A shell may have gaps between its marks, so its centre is a mean and needn't be a level. Weight in a distant band can pull a mark far out, and the centre too.", "Densities of states are of both spins, and are converged to about 5%, except beside narrow peaks and in dips. Those at the Fermi level are averaged over about 0.1 eV, so beside a steep edge they take in its tail.", "The rest of the states lies in shells that aren't named, such as most elements' outer s, or in no orbital, as between the atoms. Most metals' empty p shells aren't projected on, so their neighbours' counts and shares take in part of that weight.", "These states are calculated without spin–orbit coupling, which would split Pt 5d.", "The remaining notes are on the crystal's structure and ground state.", "r²SCAN puts the magnetic metals Cr, Fe and Co too low in energy beside many of their compounds, so one that has been made can seem unstable, most of all where that element is among its competing phases.", "r²SCAN can give a metal moments that are too large, or that the real one lacks, and can choose the wrong order."], "structure": {"cell": {"a": 12.401, "b": 4.4, "c": 7.26, "beta": 121.1}, "sites": [["Fe", "2a", 0, 0, 0], ["Fe", "4i", 0.0776, 0, 0.3876], ["Fe", "4i", 0.2389, 0, 0.2108], ["Pd", "2d", 0, 0.5, 0.5], ["Pd", "4i", 0.3207, 0, 0.6309], ["Pd", "4i", 0.4157, 0, 0.0701], ["Pt", "4i", 0.1581, 0, 0.7935]], "relaxed_in": "r²SCAN", "starting_structure": "a calculated one from the Alexandria database"}, "values": {"filled_shells": {"Fe 3d": {"electrons_per_atom": 6.5, "centre_eV": -3.41, "lower_mark_eV": -5.4, "upper_mark_eV": -1.0}, "Pd 4d": {"electrons_per_atom": 9.3, "centre_eV": -3.13, "lower_mark_eV": -5.3, "upper_mark_eV": -1.2}, "Pt 5d": {"electrons_per_atom": 9.1, "centre_eV": -3.58, "lower_mark_eV": -5.6, "upper_mark_eV": -1.3}}, "states_at_the_fermi_level_per_eV_per_atom": 0.6, "mean_states_per_eV_per_atom_in_ranges_from_the_fermi_level": {"−1.5 to 0 eV": 0.96, "−0.3 to 0 eV": 0.58, "0 to 0.3 eV": 0.54, "0 to 1.5 eV": 0.81}, "shares_at_the_fermi_level_percent": {"Fe 3d": 45, "Pd 4d": 24, "Pt 5d": 8, "the rest": 24}, "states_at_the_fermi_level_per_eV_per_atom_of_its_element": {"Fe 3d": 0.64, "Pd 4d": 0.34, "Pt 5d": 0.29}}, "ground_state": {"method": "r²SCAN", "program": "our DFT code", "energy_above_hull_meV_per_atom": 64, "magnetic_order": "ferromagnetic"}, "notes_on_the_results": {"notes": ["Within 1.5 eV of the Fermi level the density of states, per eV and atom and averaged over about 0.1 eV, is highest (1.54) at −1.40 eV. Within 1.5 eV of the Fermi level it is lowest (0.48) at +0.25 eV."]}, "run_times": {"this_property": ["Our DFT code, r²SCAN single point with density of states (12 atoms, 10×10×10 k-mesh, 18×18×18 k-mesh for the density of states, spin-polarised): 11 min on 16 vCPUs (Intel Xeon)."]}}